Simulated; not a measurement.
{"formula": "Ca2CrN3", "space_group": "P-1", "property": "vacancy", "of": {"defect": "Cr vacancy", "charge": 0}, "method": {"name": "r²SCAN supercell, relaxed in a fixed cell", "program": "dft", "known_error": "In 25 pure metals the vacancy's energy was 0.3 eV from the measured one on average and up to 1.1 eV off, and five vacancies other than O's in compounds with a gap were 0.2 to 1.1 eV too low; no alloy or metallic compound was checked, and of magnetic compounds only two oxides, whose O vacancies were 0.3 and 0.9 eV too high."}, "notes": ["It is in a supercell of 84 atoms that repeats every 10.2 Å.", "In the compound the chemical potential of Cr is at most its element's, and wherever it is lower, the vacancy costs less by as much.", "Only the neutral defect was calculated, though in a crystal with a gap a charged one may cost less."], "caution": "Some of these results are doubtful; see the notes after them.", "values": {"formation_energy_with_its_atom_put_in_its_element_eV": 5.51, "element_as": "antiferromagnetic bcc Cr (space group Im-3m)", "change_of_net_moment_muB": 0.0}, "structure": {"cell": {"a": 5.528, "b": 5.698, "c": 6.299, "alpha": 72.66, "beta": 67.87, "gamma": 63.8}, "sites": [["Ca", "2i", 0.0882, 0.186, 0.1749], ["Ca", "2i", 0.3435, 0.5523, 0.3011], ["Cr", "2i", 0.3546, 0.0592, 0.6885], ["N", "2i", 0.1083, 0.3659, 0.7455], ["N", "2i", 0.3094, 0.9001, 0.4921], ["N", "2i", 0.406, 0.8289, 0.9248]], "relaxed_in": "r²SCAN", "starting_structure": "a measured one from the Crystallography Open Database"}, "ground_state": {"method": "r²SCAN", "program": "dft", "energy_above_hull_meV_per_atom": 0, "magnetic_order": "none"}, "notes_on_the_results": {"notes": ["Those differ slightly, which adds to the error of any difference between the runs, and can by itself fail a check.", "With no atom moved, it would take 10.52 eV in a run without spin, and perhaps far less with spin.", "Relaxing moves the nearest atoms: 4 N by between 0.70 Å inwards and 0.34 Å outwards. That counts only the distance from the site, and the whole move is up to 2.04 Å. The distances that shorten by 0.4 Å or more, to under 3.6 Å, are 1 Ca–N from 3.07 to 2.38 Å, 2 N–N from 2.86 to 1.41 Å, 1 Ca–N from 4.49 to 2.47 Å, 1 Ca–N from 3.66 to 3.12 Å, 1 Ca–N from 4.76 to 3.30 Å, 1 Cr–N from 3.54 to 2.91 Å and 4 more, which may include new bonds.", "The crystal's gap in r²SCAN is 1.02 eV, and the vacancy leaves 2.0 electrons in it, about 0.6 eV above the valence band.", "A learned potential (PET-OMat) gave DFT its first guess. It also pushed the atoms around this vacancy to look for other minima, and the lowest that it reached in that way led DFT to a higher form. Eight further starting structures for DFT had a new bond between two of the vacancy's anions, or one anion moved into the empty site. One of the first kind gave the lowest form. Also relaxed: the same site from a pushed guess, 0.07 eV higher (its largest move is N's 1.31 Å, its shortest new contact is N–N at 1.22 Å and its highest filled level lies about 0.6 eV above the valence band); the same site from a starting structure with an anion in the empty site, 0.31 eV higher (its largest move is N's 1.72 Å, its shortest new contact is N–N at 1.35 Å and its highest filled level lies about 0.8 eV above the valence band); the same site from a starting structure with an anion in the empty site, 0.42 eV higher (its largest move is N's 1.82 Å and its shortest new contact is N–N at 1.31 Å); the same site from a starting structure with an anion in the empty site, 0.45 eV higher; the same site from a starting structure with bonded anions, 1.08 eV higher; the same site from a starting structure with an anion in the empty site, 1.41 eV higher; the same site from a starting structure with bonded anions, 1.46 eV higher; the same site from the undistorted crystal, 1.82 eV higher.", "The remaining notes are on the crystal's structure and ground state.", "At its size, the gap in r²SCAN is typically 20 to 40% too narrow, by our tests, and can be under half the real one."]}, "run_times": {"this_property": ["The learned potential PET-OMat, relaxations of a supercell with a vacancy (83 atoms, 1 defect position): 94 s on 16 vCPUs (AMD EPYC).", "r²SCAN relaxation in a fixed cell, 14 runs (8 k-points): from 42 s (84 atoms, 6 steps) to 4.1 min (83 atoms, spin-polarised, 12 steps) on 16 vCPUs (AMD EPYC), summing to 22 min.", "r²SCAN single point, 22 runs (83 atoms): from 27 s (8 k-points) to 1.9 min (8 k-points, spin-polarised) on 16 vCPUs (AMD EPYC), summing to 22 min.", "r²SCAN single point, 2 runs (12 atoms): 13 s (56 k-points) and 20 s (126 k-points) on 4 vCPUs (AMD EPYC).", "r²SCAN single point (83 atoms, 8 k-points, spin-polarised): 3.5 min on 16 vCPUs (AMD EPYC).", "Together these used 13 vCPU-hours.", "Its runs, timed or not, include those on the perfect crystal, but not any shared ones behind its element's energy."]}}